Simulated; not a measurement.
{"formula": "Ag2SnF6", "space_group": "P2_1/c", "property": "band gap under pressure", "method": {"name": "r²SCAN, from cells of slightly less and more volume with the shape and atoms relaxed, at 0 K", "program": "dft", "known_error": "In our tests of r²SCAN on nine mostly stiff crystals without moments, the gap's dE/d ln V was on average 1.0 eV from the measured one and its dE/dP 7 meV per GPa, though a soft crystal's error per GPa can be many times that."}, "notes": ["The slopes leave out spin–orbit coupling, which can change them.", "The remaining notes are on the crystal's structure and ground state.", "r²SCAN puts Cu's and Ag's filled d levels too high, so such a compound's gap is typically 1 to 2 eV too narrow, and can close."], "caution": "Some of these results are doubtful; see the notes after them.", "structure": {"cell": {"a": 5.935, "b": 5.987, "c": 9.616, "beta": 119.24}, "sites": [["Ag", "4e", 0.3228, 0.0716, 0.7737], ["Sn", "2a", 0, 0, 0], ["F", "4e", 0.0395, 0.0977, 0.2067], ["F", "4e", 0.2439, 0.7502, 0.1053], ["F", "4e", 0.3043, 0.1836, 0.0414]], "relaxed_in": "r²SCAN", "starting_structure": "a calculated one from the Open Quantum Materials Database"}, "values": {"gap_slope_with_pressure_meV_per_GPa": null, "gap_slope_with_log_volume_eV": null, "least_direct_gap_slope_with_log_volume_eV": null, "hydrostatic_bulk_modulus_GPa": 17.6}, "ground_state": {"method": "r²SCAN", "program": "dft", "energy_above_hull_meV_per_atom": 23, "band_gap_eV": 2.04, "band_gap_with_spin_orbit_eV": 1.95, "magnetic_order": "none"}, "notes_on_the_results": {"notes": ["With 2% less and more volume (steps of 0.02 in ln V), and the shape and atoms relaxed, the pressure changes by +0.35 and −0.35 GPa, which is a bulk modulus of 17.6 GPa. Each 1% of volume changes a by 0.28%, b by 0.15% and c by 0.67%, and the angles too.", "The r²SCAN gap changes by −1 meV when squeezed and by +13 meV when stretched. Those make no single slope. The squeezed side alone gives a dE/d ln V of 0.04 eV and the stretched side 0.67, and neither counts as a result.", "The least direct gap changes by −3 meV when squeezed and by +14 meV when stretched. Those make no single slope. The squeezed side alone gives a dE/d ln V of 0.14 eV and the stretched side 0.69, and neither counts as a result.", "The remaining notes are on the crystal's structure and ground state.", "The crystal's relaxation moved far from the starting structure.", "The crystal lies 23 meV per atom above another structure of this formula, one from our own calculations in space group C2/m."]}, "run_times": {"this_property": ["r²SCAN relaxation in a fixed cell, 9 runs (18 atoms, 150 k-points): from 8 s (2 steps) to 56 s (5 steps) on 16 vCPUs, summing to 4.1 min.", "r²SCAN single point with band energies, 3 runs (18 atoms, 36 k-points, bands at 50 k-points): 5 to 10 s each on 16 vCPUs, summing to 23 s.", "Together these used 72 vCPU-minutes."]}}